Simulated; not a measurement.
{"material": "Cu(001) on Ti₂N(111) (anti-rutile structure)", "family": "metal films on conducting carbides and nitrides", "design": {"metal": "Cu(001)", "substrate": "Ti2N(111)"}, "interface": "Cu(001) on Ti₂N(111) (anti-rutile structure)", "metal_structure": "fcc", "model": "A clean film on a clean face, at 0 K. It is strained to a common cell with at least six of its atoms to a layer, and never to a smaller one or a multiple of that, even where the two lattices match, so it usually meets the face at many different sites. The work of adhesion is the work to part them, or twice the metal's surface energy if that is less. The contact angle follows from it by the Young–Dupré equation.", "method": "r²SCAN+rVV10 with PAW at 450 eV, in the DFT code. The learned potential PET-MAD searched for the face's reconstruction and the film's placing, and DFT relaxed the lowest that it found, with the ceramic's lower half held and the film's outer layers rigid. There is no dipole correction. Each material's crystal and surface energy, and an insulator's band edges, were calculated once beforehand, and aren't among this design's timed runs.", "check_against_measurements": {"summary": "The work of adhesion was compared with published wetting, mostly read at second hand (Samsonov 1980, Xiao 1996, Nicholas 1998, Frage 2002, and others). Nearly all is of liquid drops, whose works were divided by 0.78, the median ratio of the liquids' measured tensions to the calculated surface energies. Only six pairs on these crystals were scored, too few for a verdict. Changes between Ag, Cu, Co and Ni on TiN were 0.89 J/m² off, against 1.68 for predicting none. The one change of substrate was 2.7 J/m² off, against a single doubtful angle for Co on ZrN, so the least change is supported only for a change of metal. On TiN and TiC, Ag, Cu, Co and Sn came out 0.5 to 1.2 J/m² too high. Pairs that reacted in the laboratory or were disputed were left out, though some are allowed here, such as Co on TiC. The angle was not scored, and the height is unchecked. Those six are all on the rock salt structure. Two that were found later, Cu on Mo₂C and Ag on Ti₂SnC, were missed by 0.1 and 0.2 J/m². The second was calculated to wet fully, so its value is just twice silver's surface energy. The other structures are unchecked, as are films of Sb, Bi and compounds.", "properties": {"work of adhesion": {"bar": "missed, with an error in a change of 1.30 J/m² where at most 0.45 was allowed, on 4 independent changes where 8 were needed", "least_change_taken_as_resolved": "1.5 J/m²"}}}, "work_of_adhesion_J_per_m2": 2.69, "work_to_part_J_per_m2": 2.69, "work_to_part_before_sides_relax_J_per_m2": 3.02, "work_to_part_by_PET_MAD_J_per_m2": 2.33, "given_back_as_sides_relax_J_per_m2": {"film": 0.17, "ceramic": 0.16}, "contact_angle_degrees": 71, "metal_surface_energy_J_per_m2": 2.02, "ceramic_surface_energy_mean_of_both_faces_J_per_m2": 2.54, "first_layer_above_highest_ceramic_atom_angstrom": 2.12, "first_layer_to_nearest_ceramic_atom": {"Cu–Ti": {"least_angstrom": 2.42, "mean_angstrom": 2.64, "film_atoms": 15, "film_atoms_near_the_least": 12, "near_means_within_angstrom": 0.35}, "Cu–N": {"least_angstrom": 2.13, "mean_angstrom": 2.88, "film_atoms": 15, "film_atoms_near_the_least": 3, "near_means_within_angstrom": 0.35}}, "in_the_top_angstrom_of_a_cell_of_the_bare_face": "2 N and 4 Ti", "area_angstrom2": 96.3, "film_principal_strains": [0.0435, -0.0296], "angle_as_laid_between_film_shortest_in_plane_bond_and_face_shortest_repeat_degrees": 26.4, "k_mesh": [5, 2, 1], "crystals": ["Ti₂N is indexed in P42/mnm, with a = 4.925 Å, c = 3.019 Å, as DFT relaxed it. It started from the Crystallography Open Database's entry 1100031, which PET-MAD relaxed first."], "structure_relaxed_by_PET_MAD": {"cell_angstrom": [[5.776, 0.0, 0.0], [-1.044, 16.671, 0.0], [0.0, 0.0, 25.716]], "elements": ["Ti", "Ti", "Ti", "Ti", "Ti", "Ti", "Ti", "Ti", "Ti", "N", "N", "N", "Ti", "Ti", "Ti", "N", "N", "N", "Ti", "Ti", "Ti", "N", "N", "N", "Ti", "Ti", "Ti", "Ti", "Ti", "Ti", "Ti", "Ti", "Ti", "N", "N", "N", "Ti", "Ti", "Ti", "Ti", "Ti", "Ti", "Ti", "Ti", "Ti", "N", "N", "N", "Ti", "Ti", "Ti", "N", "N", "N", "Ti", "Ti", "Ti", "Ti", "Ti", "Ti", "Ti", "Ti", "Ti", "N", "N", "N", "Ti", "Ti", "Ti", "N", "N", "N", "Cu", "Cu", "Cu", "Cu", "Cu", "Cu", "Cu", "Cu", "Cu", "Cu", "Cu", "Cu", "Cu", "Cu", "Cu", "Cu", "Cu", "Cu", "Cu", "Cu", "Cu", "Cu", "Cu", "Cu", "Cu", "Cu", "Cu", "Cu", "Cu", "Cu", "Cu", "Cu", "Cu", "Cu", "Cu", "Cu", "Cu", "Cu", "Cu", "Cu", "Cu", "Cu", "Cu", "Cu", "Cu", "Cu", "Cu", "Cu", "Cu", "Cu", "Cu", "Cu", "Cu", "Cu", "Cu", "Cu", "Cu", "Cu", "Cu", "Cu"], "positions_angstrom": [[2.951, 2.21, 5.558], [4.528, 7.767, 5.558], [0.329, 13.324, 5.558], [0.097, 2.614, 5.78], [1.674, 8.171, 5.78], [3.251, 13.728, 5.78], [4.093, 4.924, 5.756], [-0.106, 10.481, 5.756], [1.471, 16.038, 5.756], [1.325, 1.003, 5.5], [2.902, 6.56, 5.5], [4.48, 12.117, 5.5], [1.266, 5.348, 5.914], [2.843, 10.905, 5.914], [4.42, 16.462, 5.914], [4.2, 3.179, 6.795], [0.001, 8.736, 6.795], [1.578, 14.293, 6.795], [1.386, 1.049, 7.736], [2.963, 6.606, 7.736], [4.54, 12.163, 7.736], [1.295, 5.35, 7.95], [2.872, 10.907, 7.95], [4.45, 16.464, 7.95], [4.272, 1.461, 7.94], [0.072, 7.018, 7.94], [1.65, 12.575, 7.94], [2.548, 3.717, 7.915], [4.126, 9.274, 7.915], [-0.073, 14.831, 7.915], [5.421, 4.132, 8.15], [1.222, 9.689, 8.15], [2.799, 15.246, 8.15], [2.622, 1.981, 9.091], [4.199, 7.538, 9.091], [0.0, 13.095, 9.091], [1.45, 5.353, 10.033], [3.026, 10.902, 10.026], [4.598, 16.456, 10.019], [2.758, 0.364, 10.384], [4.341, 5.915, 10.386], [0.141, 11.472, 10.388], [0.9, 2.493, 10.155], [2.492, 8.046, 10.167], [4.056, 13.61, 10.156], [5.526, 4.198, 10.248], [1.329, 9.748, 10.249], [2.891, 15.308, 10.246], [3.774, 3.096, 10.383], [-0.41, 8.636, 10.38], [1.151, 14.183, 10.407], [0.905, 0.886, 11.383], [2.492, 6.452, 11.402], [4.059, 12.017, 11.39], [-0.138, 4.13, 12.322], [1.444, 9.665, 12.315], [2.985, 15.254, 12.31], [2.929, 4.84, 12.632], [4.514, 10.412, 12.604], [0.273, 15.946, 12.608], [4.892, 1.35, 12.356], [0.737, 6.877, 12.458], [2.258, 12.422, 12.378], [3.881, 3.083, 12.459], [-0.303, 8.631, 12.416], [1.269, 14.188, 12.556], [2.152, 2.013, 12.668], [3.77, 7.587, 12.691], [-0.471, 13.147, 12.671], [4.754, 5.86, 12.494], [0.534, 11.385, 12.61], [3.162, 0.302, 12.618], [8.065, 2.94, 14.989], [5.945, 1.745, 14.728], [9.408, 0.503, 14.708], [6.828, 5.063, 14.687], [10.328, 3.923, 14.889], [7.746, 8.361, 14.691], [5.482, 7.286, 14.979], [8.996, 6.19, 14.919], [6.459, 10.736, 14.747], [9.925, 9.434, 14.941], [7.416, 14.021, 14.708], [5.154, 12.825, 15.101], [8.836, 11.665, 14.744], [6.088, 16.261, 15.061], [9.854, 14.976, 14.662], [9.881, 2.223, 16.579], [7.642, 1.221, 16.688], [5.336, 0.075, 16.606], [8.575, 4.54, 16.696], [6.298, 3.419, 16.636], [9.501, 7.831, 16.702], [7.254, 6.742, 16.629], [5.044, 5.59, 16.629], [8.187, 10.075, 16.601], [6.008, 9.005, 16.593], [9.129, 13.446, 16.6], [6.991, 12.297, 16.612], [4.69, 11.127, 16.686], [7.907, 15.615, 16.608], [5.667, 14.523, 16.686], [8.1, 2.847, 18.436], [5.859, 1.736, 18.436], [9.394, 0.624, 18.436], [6.805, 5.07, 18.436], [10.341, 3.959, 18.436], [7.752, 8.404, 18.436], [5.511, 7.293, 18.436], [9.046, 6.181, 18.436], [6.457, 10.627, 18.436], [9.993, 9.515, 18.436], [7.404, 13.961, 18.436], [5.163, 12.85, 18.436], [8.698, 11.738, 18.436], [6.109, 16.184, 18.436], [9.645, 15.072, 18.436], [9.868, 2.292, 20.216], [7.627, 1.18, 20.216], [5.386, 0.069, 20.216], [8.573, 4.514, 20.216], [6.332, 3.403, 20.216], [9.52, 7.848, 20.216], [7.278, 6.737, 20.216], [5.038, 5.626, 20.216], [8.225, 10.071, 20.216], [5.984, 8.96, 20.216], [9.171, 13.405, 20.216], [6.93, 12.294, 20.216], [4.69, 11.182, 20.216], [7.877, 15.628, 20.216], [5.636, 14.517, 20.216]]}, "structure_relaxed_by_DFT": {"cell_angstrom": [[5.776, 0.0, 0.0], [-1.044, 16.671, 0.0], [0.0, 0.0, 25.716]], "elements": ["Ti", "Ti", "Ti", "Ti", "Ti", "Ti", "Ti", "Ti", "Ti", "N", "N", "N", "Ti", "Ti", "Ti", "N", "N", "N", "Ti", "Ti", "Ti", "N", "N", "N", "Ti", "Ti", "Ti", "Ti", "Ti", "Ti", "Ti", "Ti", "Ti", "N", "N", "N", "Ti", "Ti", "Ti", "Ti", "Ti", "Ti", "Ti", "Ti", "Ti", "N", "N", "N", "Ti", "Ti", "Ti", "N", "N", "N", "Ti", "Ti", "Ti", "Ti", "Ti", "Ti", "Ti", "Ti", "Ti", "N", "N", "N", "Ti", "Ti", "Ti", "N", "N", "N", "Cu", "Cu", "Cu", "Cu", "Cu", "Cu", "Cu", "Cu", "Cu", "Cu", "Cu", "Cu", "Cu", "Cu", "Cu", "Cu", "Cu", "Cu", "Cu", "Cu", "Cu", "Cu", "Cu", "Cu", "Cu", "Cu", "Cu", "Cu", "Cu", "Cu", "Cu", "Cu", "Cu", "Cu", "Cu", "Cu", "Cu", "Cu", "Cu", "Cu", "Cu", "Cu", "Cu", "Cu", "Cu", "Cu", "Cu", "Cu", "Cu", "Cu", "Cu", "Cu", "Cu", "Cu", "Cu", "Cu", "Cu", "Cu", "Cu", "Cu"], "positions_angstrom": [[2.951, 2.21, 5.558], [4.528, 7.767, 5.558], [0.329, 13.324, 5.558], [0.097, 2.614, 5.78], [1.674, 8.171, 5.78], [3.251, 13.728, 5.78], [4.093, 4.924, 5.756], [-0.106, 10.481, 5.756], [1.471, 16.038, 5.756], [1.325, 1.003, 5.5], [2.902, 6.56, 5.5], [4.48, 12.117, 5.5], [1.266, 5.348, 5.914], [2.843, 10.905, 5.914], [4.42, 16.462, 5.914], [4.2, 3.179, 6.795], [0.001, 8.736, 6.795], [1.578, 14.293, 6.795], [1.386, 1.049, 7.736], [2.963, 6.606, 7.736], [4.54, 12.163, 7.736], [1.295, 5.35, 7.95], [2.872, 10.907, 7.95], [4.45, 16.464, 7.95], [4.272, 1.461, 7.94], [0.072, 7.018, 7.94], [1.65, 12.575, 7.94], [2.548, 3.717, 7.915], [4.126, 9.274, 7.915], [-0.073, 14.831, 7.915], [5.421, 4.132, 8.15], [1.222, 9.689, 8.15], [2.799, 15.246, 8.15], [2.622, 1.981, 9.091], [4.199, 7.538, 9.091], [0.0, 13.095, 9.091], [1.432, 5.36, 10.022], [3.003, 10.911, 10.024], [4.575, 16.477, 10.017], [2.726, 0.326, 10.335], [4.307, 5.872, 10.331], [0.105, 11.434, 10.338], [0.922, 2.493, 10.164], [2.502, 8.04, 10.158], [4.073, 13.606, 10.168], [5.521, 4.186, 10.233], [1.318, 9.736, 10.235], [2.888, 15.3, 10.229], [3.808, 3.04, 10.357], [-0.389, 8.593, 10.355], [1.184, 14.133, 10.376], [0.922, 0.869, 11.385], [2.5, 6.435, 11.391], [4.074, 11.999, 11.392], [-0.143, 4.106, 12.299], [1.43, 9.63, 12.296], [2.977, 15.225, 12.282], [2.924, 4.796, 12.6], [4.514, 10.37, 12.59], [0.275, 15.892, 12.58], [4.923, 1.311, 12.381], [0.76, 6.833, 12.447], [2.283, 12.389, 12.385], [3.896, 3.046, 12.455], [-0.305, 8.586, 12.413], [1.276, 14.144, 12.536], [2.172, 1.957, 12.667], [3.775, 7.542, 12.672], [-0.45, 13.096, 12.673], [4.741, 5.828, 12.485], [0.536, 11.339, 12.614], [3.166, 0.271, 12.614], [8.069, 2.949, 14.936], [5.952, 1.746, 14.712], [9.414, 0.499, 14.681], [6.832, 5.067, 14.642], [10.332, 3.892, 14.846], [7.778, 8.358, 14.641], [5.508, 7.301, 14.929], [9.023, 6.169, 14.871], [6.471, 10.766, 14.701], [9.955, 9.432, 14.904], [7.402, 14.017, 14.643], [5.16, 12.837, 15.07], [8.856, 11.663, 14.717], [6.085, 16.267, 14.998], [9.851, 14.979, 14.617], [9.885, 2.225, 16.536], [7.651, 1.218, 16.626], [5.348, 0.074, 16.566], [8.581, 4.536, 16.635], [6.308, 3.424, 16.587], [9.509, 7.827, 16.631], [7.266, 6.74, 16.572], [5.054, 5.593, 16.565], [8.198, 10.069, 16.549], [6.026, 9.003, 16.542], [9.137, 13.438, 16.558], [6.997, 12.299, 16.556], [4.702, 11.127, 16.631], [7.917, 15.604, 16.535], [5.671, 14.538, 16.632], [8.104, 2.848, 18.359], [5.863, 1.737, 18.359], [9.398, 0.625, 18.359], [6.81, 5.071, 18.359], [10.345, 3.959, 18.359], [7.756, 8.405, 18.359], [5.515, 7.293, 18.359], [9.05, 6.182, 18.359], [6.462, 10.628, 18.359], [9.997, 9.516, 18.359], [7.408, 13.962, 18.359], [5.167, 12.85, 18.359], [8.702, 11.739, 18.359], [6.113, 16.184, 18.359], [9.649, 15.073, 18.359], [9.872, 2.292, 20.139], [7.631, 1.181, 20.139], [5.39, 0.07, 20.139], [8.577, 4.515, 20.139], [6.336, 3.404, 20.139], [9.524, 7.849, 20.139], [7.283, 6.738, 20.139], [5.042, 5.626, 20.139], [8.229, 10.072, 20.139], [5.988, 8.96, 20.139], [9.176, 13.406, 20.139], [6.935, 12.294, 20.139], [4.694, 11.183, 20.139], [7.881, 15.629, 20.139], [5.64, 14.517, 20.139]]}, "run_times": ["search of a film's placings with PET-MAD (132 atoms): 62 s on 16 vCPUs (Intel Xeon).", "r²SCAN+rVV10 relaxation of a slab, 5 runs (60 to 132 atoms): 68 to 394 s each on 16 vCPUs (AMD EPYC, Intel Xeon)."]}